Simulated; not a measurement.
{"formula": "LiLa2SbO6", "space_group": "P2_1/c", "property": "band gap under pressure", "method": {"name": "r²SCAN, from cells of slightly less and more volume with the shape and atoms relaxed, at 0 K", "program": "dft", "known_error": "In our tests of r²SCAN on nine mostly stiff crystals without moments, the gap's dE/d ln V was on average 1.0 eV from the measured one and its dE/dP 7 meV per GPa, though a soft crystal's error per GPa can be many times that."}, "notes": ["The slopes leave out spin–orbit coupling, which can change them.", "The remaining notes are on the crystal's structure and ground state.", "The gap in r²SCAN is typically 20 to 30% too narrow, by our tests."], "values": {"gap_slope_with_pressure_meV_per_GPa": 52.3, "gap_slope_with_log_volume_eV": -5.0, "least_direct_gap_slope_with_log_volume_eV": -6.44, "hydrostatic_bulk_modulus_GPa": 95.6}, "structure": {"cell": {"a": 5.625, "b": 5.734, "c": 9.744, "beta": 125.01}, "sites": [["Li", "2a", 0, 0, 0], ["La", "4e", 0.2383, 0.0452, 0.749], ["Sb", "2d", 0.5, 0, 0.5], ["O", "4e", 0.1725, 0.1969, 0.4549], ["O", "4e", 0.2566, 0.718, 0.4507], ["O", "4e", 0.349, 0.0264, 0.2598]], "relaxed_in": "r²SCAN", "starting_structure": "a measured one from the Crystallography Open Database"}, "ground_state": {"method": "r²SCAN", "program": "dft", "energy_above_hull_meV_per_atom": 0, "band_gap_eV": 4.93, "band_gap_with_spin_orbit_eV": 4.93, "magnetic_order": "none"}, "notes_on_the_results": {"notes": ["With 2% less and more volume (steps of 0.02 in ln V), and the shape and atoms relaxed, the pressure changes by +1.99 and −1.83 GPa, which is a bulk modulus of 95.6 GPa. Each 1% of volume changes a by 0.21%, b by 0.52% and c by 0.24%, and the angles too.", "The r²SCAN gap changes by +100 meV when squeezed and by −100 meV when stretched, so dE/d ln V is −5.00 eV and dE/dP is 52.3 meV per GPa.", "The least direct gap changes by +128 meV when squeezed and by −129 meV when stretched, so its dE/d ln V is −6.44 eV and its dE/dP is 67.3 meV per GPa."]}, "run_times": {"this_property": ["r²SCAN relaxation in a fixed cell, 7 runs (20 atoms, 150 k-points): from 14 s (1 step) to 34 s (4 steps) on 16 vCPUs, summing to 2.7 min.", "r²SCAN single point with band energies, 3 runs (20 atoms, 36 k-points, bands at 60 k-points): 10 to 11 s each on 16 vCPUs (AMD EPYC), summing to 32 s.", "Together these used 51 vCPU-minutes."]}}